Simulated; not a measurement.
{"formula": "CaCuO2", "space_group": "Cmmm", "property": "refractive index and optical absorption", "method": {"name": "r²SCAN by independent particles, moved to HSE06's gap, without excitons, local fields, phonons or spin–orbit coupling", "program": "dft", "known_error": "We have no test on magnets, and in our tests on 54 other crystals with direct gaps over 1.2 eV, it missed the refractive index measured below the gap by 3% on average."}, "notes": ["The onsets share the error of HSE06's gap. In our tests on nine magnetic oxides of copper, HSE06's gap was always wider than the measured one, by 1.4 eV on average.", "The remaining notes are on the crystal's structure and ground state.", "The crystal's relaxation began in space group P2_12_12 with 16 atoms in the primitive cell, and ended within 0.03 Å of the higher symmetry of space group Cmmm.", "A real form can lie above another if it is made at high pressure or temperature. DFT can also misrank two forms, as r²SCAN puts rutile above anatase, and hcp Co above bcc.", "r²SCAN can choose the wrong magnetic order, or give one to a crystal that really has none."], "caution": "Some of these results are doubtful; see the notes after them.", "values": {"refractive_index_at_long_wavelengths": 2.24, "electronic_permittivity": 5.0, "refractive_index_at_589_nm": 2.38, "refractive_index_at_589_nm_by_polarisation": {"along a": 2.58, "along b": 2.57, "along c": 1.94}, "birefringence_at_long_wavelengths": 0.486, "birefringence_at_589_nm": 0.641, "abbe_number": 9.9, "onset_of_direct_absorption_at_1_per_μm_eV": 3.47, "onset_above_band_gap_eV": 0.59, "onset_of_direct_absorption_at_10_per_μm_eV": 3.51, "direct_absorption_at_589_nm_per_μm": 0, "efficiency_of_an_ideal_solar_cell_0.5_μm_thick_by_direct_absorption_percent": 1.2}, "structure": {"cell": {"a": 5.408, "b": 11.029, "c": 3.143}, "sites": [["Ca", "4i", 0, 0.1357, 0], ["Cu", "4j", 0, 0.3775, 0.5], ["O", "4f", 0.25, 0.25, 0.5], ["O", "4h", 0.2461, 0, 0.5]], "relaxed_in": "r²SCAN", "starting_structure": "a calculated one from the Materials Project"}, "ground_state": {"method": "r²SCAN", "program": "dft", "energy_above_hull_meV_per_atom": 57, "magnetic_order": "antiferromagnetic"}, "notes_on_the_results": {"notes": ["Every transition is moved up by 2.18 eV, which makes the least direct gap 3.39 eV, as in HSE06. The band gap in HSE06 is 2.89 eV, and without phonons nothing is absorbed between the two.", "The transition across r²SCAN's least direct gap is forbidden or nearly so: its Kane energy 2|p|²/m is under 0.01 eV. The first transition at that point whose mean Kane energy is 1 eV or more lies 2.96 eV higher.", "Some polarisation reaches 1 per μm at 3.46 eV, and at 3.86 eV all of them do, a spread of 0.40 eV. By axis, it is first reached at 3.47 eV along a, 3.46 eV along b and 3.86 eV along c.", "Up to 10 eV, the mean ε₂, smoothed, has peaks of 13 at 3.9 eV, 2.1 at 4.8 eV, 3.5 at 6.4 eV and 4.8 at 8.3 eV.", "Sunlight (AM1.5G) offers 2.5 mA/cm² above the band gap of 2.89 eV, of which a film 500 nm thick on a mirror, with no reflection at its front, absorbs 0.5. With only the radiative loss of a perfect absorber with that gap, a film's efficiency would be 1.2%. That counts only direct absorption. With so indirect a gap a real film also absorbs with a phonon's help, as silicon does, and could be far more efficient. That is as uncertain as the absorption near the edge.", "The shift exceeds the gap that it corrects, so the strength of the absorption near the edge is uncertain. Where that absorption is strong, the index is uncertain too, even at long wavelengths. In a magnet one shift for all transitions is crude, and those within an ion's own shell, which colour many such crystals, are missing.", "The remaining notes are on the crystal's structure and ground state.", "Another structure of this formula, one from the Materials Project in space group P4/mmm, lies 49 meV per atom below the crystal.", "Without a U, the gap in r²SCAN of a compound with moments on an open d shell can be several times too narrow."]}, "run_times": {"this_property": ["HSE06 single point with band energies (16 atoms, 48 k-points, bands at 6 k-points, spin-polarised): 3.1 min on 16 vCPUs (Intel Xeon).", "r²SCAN single point with independent-particle optics, 2 runs (16 atoms, 240 k-points, spin-polarised): 22 s (1 k-point for the optics, 41 empty bands) and 8.8 min (64 empty bands) on 16 vCPUs (AMD EPYC).", "Together these used 3.3 vCPU-hours."]}}